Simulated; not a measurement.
{"formula": "BaBi2O4", "space_group": "C2/m", "property": "point defect", "of": {"defect": "Ba on Bi's site", "site": ["Bi", "4i", 0.0993, 0, 0.8142]}, "method": {"name": "r²SCAN+rVV10 supercell at one k-point, searched from several starting structures in PBEsol, relaxed in VASP, given its energies by single points in our DFT code, corrected for its size, and set against HSE06's band edges", "program": "VASP 6.6.1 for the supercells' structures, with our DFT code for their energies, our DFT code for the band edges and the permittivity, and pydefect 0.10.1 for the correction", "known_error": "This sort of defect wasn't checked systematically, but donors' levels deeper than 0.1 eV were 0.4 eV from measured ones on average, and anion vacancies' 0.6 eV, and localised holes were up to 0.8 eV too deep; formation energies were 0.5 eV off for Schottky and Frenkel pairs, nearly all in halides, and a like calculation of neutral oxygen vacancies was 0.8 eV off. All those tests but the oxygen vacancies' had VASP's energies for the supercells, and not our DFT code's. The cells weren't relaxed again in our DFT code, which would usually change the energies only slightly. A capture's relaxation and emission peak are more sensitive to that."}, "notes": ["Charges from +3 to −1 were calculated, in a supercell of 56 atoms whose images lie 10.7 Å apart. There, at one mean-value k-point, away from Γ, VASP relaxed 19 defect structures with PBEsol, and then, with r²SCAN+rVV10, the best at each charge that the defect held. A relaxation stops, often at its first step in the second functional, once it is predicted to gain under 4 meV more in the first or 8 meV in the second, and that gain is counted. One that runs out of steps may have up to 50 meV left. The size correction (after Kumagai and Oba) uses a static permittivity of 9 to 38 by axis. Of two sites it is on the one that is lowest at a charge of −1, by 0.27 eV in PBEsol. Its other charges were started only there, and on another site its levels may differ.", "This Ba has no valence electron left to give once the defect's charge is −1, so at +3 the further holes are on the host's atoms. Only the nearest neighbours are listed, so longer bonds may be left out. In such a compound of Bi, HSE06's gap may be too wide as well as too narrow, and the levels' depths err with it. The edges' error also passes into the formation energies of charged states, and of those with a shallow or localised carrier.", "The remaining notes are on the crystal's structure and ground state.", "Without spin–orbit coupling, a wide gap in r²SCAN+rVV10 of an oxide of Bi is typically within about 10% of the measured edge of absorption.", "With spin–orbit coupling a gap in r²SCAN+rVV10 is usually too narrow, so it needn't be nearer the real one than the gap without."], "caution": "Some of these results are doubtful; see the notes after them.", "values": {"host_band_gap_eV": 3.72, "stable_charges": [3, 0, -1], "further_charges_may_be_stable": true, "transition_levels": [{"charges": "+3/0", "above_valence_band_eV": 0.9, "below_conduction_band_eV": 2.81}, {"charges": "0/-1", "above_valence_band_eV": 1.33, "below_conduction_band_eV": 2.39, "kind": "hole localised at the defect"}], "formation_energy_with_fermi_level_at_valence_band_top_eV": {"+3": null, "+1": null, "0": 1.86, "-1": 3.19}, "formation_energy_with_fermi_level_in_mid_gap_eV": 1.33, "growth_for_these_energies": {"favours_the_defect": "most", "chemical_potentials_from_elements_at_0_K_eV": {"Ba": -4.96, "Bi": -1.49}, "in_equilibrium_with": ["solid Ba₂Bi₂O₅ from the Materials Project", "solid BaBiO₃ from the Materials Project"]}, "opposite_growth": {"chemical_potentials_from_elements_at_0_K_eV": {"Ba": -4.18, "Bi": 0.0}, "in_equilibrium_with": ["elemental Bi", "solid Bi₂O₃ from the Materials Project"], "adds_to_formation_energy_eV": 0.71}, "unpaired_electrons": {"+3": null, "0": 1, "-1": 0}, "capture_of_a_carrier": {"charge_before": 0, "captures": "electron", "zero_phonon_line_eV": 2.39, "relaxation_energy_eV": 0.84, "mean_phonon_energy_meV": 32, "huang_rhys_factor": 26.0, "classical_barrier_to_nonradiative_capture_eV": 0.72, "emission_peak_if_radiative_eV": 1.56, "emission_width_at_300_K_eV": 0.52}}, "structure": {"cell": {"a": 19.614, "b": 4.425, "c": 6.076, "beta": 91.65}, "sites": [["Ba", "4i", 0.232, 0, 0.2672], ["Bi", "4i", 0.0993, 0, 0.8142], ["Bi", "4i", 0.4296, 0, 0.736], ["O", "4i", 0.0843, 0, 0.165], ["O", "4i", 0.2022, 0, 0.8403], ["O", "4i", 0.3367, 0, 0.5785], ["O", "4i", 0.4033, 0, 0.0739]], "relaxed_in": "r²SCAN+rVV10", "starting_structure": "a calculated one, made by putting other elements into a structure from the Materials Project or the Crystallography Open Database and relaxing it with the learned potential PET-OMat"}, "ground_state": {"method": "r²SCAN+rVV10", "program": "our DFT code", "energy_above_hull_meV_per_atom": 0, "magnetic_order": "none"}, "notes_on_the_results": {"notes": ["Aligned by the mean electrostatic potential, HSE06's valence-band top lies 0.52 eV below r²SCAN+rVV10's, and its conduction-band bottom 0.19 eV above r²SCAN+rVV10's, whose gap is 3.02 eV with the supercell's settings. These values leave out spin–orbit coupling, which narrows the ground state's gap by 0.16 eV. Unless it is said below, a deep level stays put while those edges move, so its depth changes by that edge's shift.", "The formation energies and levels are from single points in our DFT code with r²SCAN+rVV10, at the same k-point, on the structures that VASP relaxed: the perfect cell's and the defect's at charges of +3, +2, +1, 0 and −1, and also as the trapped hole distorts it. The elements' energies are our DFT code's too, as the chemical potentials are. The structures, the spins, the orbitals that decide which states count and the relaxation that follows a capture are VASP's. So are r²SCAN's own gap and band edges above, and the energy by which the perfect crystal traps a carrier, which therefore compares only roughly with the energies here.", "The level (+3/0) is where those two charges cross, but the charge +2 may be stable between them, since its electron might trap itself in so polar a crystal, and no distortion that would trap it was calculated. At the level (0/−1) the hole is localised on a single O (one with 5 Ba neighbours). Its energy is taken from the orbital that it empties, in the distorted cell with that orbital filled, since r²SCAN would spread it out, and moves with the valence-band top from r²SCAN to HSE06.", "At a charge of −1, it has 4 O at 2.40 to 2.80 Å, where Bi had 4 O at 2.02 to 2.32 Å, and lies 0.5 Å off the site. At a charge of +3, it has 6 O at 2.53 to 3.08 Å, where Bi had 4 O at 2.02 to 2.32 Å, and lies 0.8 Å off the site, and 2 O atoms have moved 1.0 to 1.4 Å off their sites, and two O have formed a bond of 1.49 Å. At a charge of 0 the defect has the localised hole. 74% of its orbital is on one O, with 8% on another O and 6% on one Ba nearby. The first O's 5 bonds to Ba, of 2.40 to 3.46 Å, change by between −0.04 and +0.13 Å. Farther out, one O at 3.13 Å moves most, by 0.30 Å inwards.", "At a charge of +1 it or the atoms near it can rearrange, but the best such structure that was found didn't come out stable: it has 5 O at 2.50 to 2.96 Å, where Bi had 4 O at 2.02 to 2.32 Å, and lies 0.9 Å off the site, and 2 O atoms have moved 0.8 Å off their sites, and two O have formed a bond of 1.51 Å.", "At a charge of 0 the defect can capture an electron from the conduction-band bottom, which frees 2.39 eV. The atoms then move, by 3.9 amu^½ Å in mass-weighted distance, and give 0.84 eV to phonons, so the emission peaks at 1.56 eV. Of that relaxation, 0.28 eV is the correction for the cell's size, mostly for the ions' polarisation beyond it. The motion and its forces are only those within the cell. By the forces that set off that motion, the phonons' mean energy is 32 meV, and so the Huang–Rhys factor is 26. That makes the band 0.39 eV wide at half its height in the cold, and 0.52 eV at 300 K. The two states' parabolas cross 0.72 eV up, which is the classical barrier to capture without light. Any error in HSE06's gap passes into these energies. Stiff modes rule the phonons' mean energy, so the Huang–Rhys factor is a lower bound. In our tests in GaN, this method's emission peaks were 0.15 to 0.9 eV too low.", "At a charge of +3 at least one starting structure didn't settle, or rearranged the whole cell, and is left out.", "A state at a charge of +2 isn't counted, since this method can't put a further, loosely held hole on the same footing as the trapped first one.", "By this method a hole also traps itself in the perfect crystal, by 0.50 eV, so no more than the rest of its depth binds it to the defect.", "O₂ is taken as no richer than at 1000 K and 1 bar, and all else is at 0 K. With the Fermi level near enough to the valence-band top, or less than 0.53 eV below the conduction-band bottom, its energy is below zero, so it would form until it had pushed the Fermi level back. The supercell's shape and volume were held, and the strain around this Ba reaches its images, so the formation energies may be too high or too low.", "With two or more holes, this defect may have a lower structure than the search found, since two O atoms can then bond, and not every pair was tried. So the values that this is likeliest to change aren't given, and the others are for the structures that were found.", "The remaining notes are on the crystal's structure and ground state.", "The crystal's relaxation moved far from the starting structure."]}, "run_times": {"this_property": ["Our DFT code, r²SCAN single point (14 atoms, 36 k-points): 8 s on 4 vCPUs (AMD EPYC 9R45).", "Our DFT code, r²SCAN single point (14 atoms, 144 k-points): 12 s on 16 vCPUs (AMD EPYC).", "Our DFT code, r²SCAN single point with band energies, 4 runs (14 atoms): from 13 s (100 k-points, bands at 4 k-points) to 29 s (36 k-points, bands at 90 k-points) on 4 vCPUs (Intel Xeon), summing to 86 s.", "Our DFT code, HSE06 single point with band energies (14 atoms, 25 k-points, bands at 6 k-points): 93 s on 16 vCPUs (AMD EPYC).", "Our DFT code, r²SCAN DFPT Γ-point phonons, permittivity and Born charges with their ground state (14 atoms, 36 k-points, further k-points of its own for the field's response): 1.7 min on 4 vCPUs (Intel Xeon 6975P-C).", "pydefect, finite-size charge corrections, 27 runs: 2 to 3 s each on 4 vCPUs, summing to 60 s.", "Our DFT code, r²SCAN+rVV10 single point, 7 runs (56 atoms, 1 k-point): from 27 s to 89 s (spin-polarised) on 4 vCPUs (Intel Xeon), summing to 6.7 min.", "Our DFT code, r²SCAN+rVV10 single point with band energies, 2 runs (14 atoms, 100 k-points): 30 s (bands at 14 k-points) and 35 s (bands at 4 k-points) on 4 vCPUs (Intel Xeon).", "Its runs, timed or not, include those on the perfect crystal, and any on an element, but not those behind its hull of competing phases."]}}